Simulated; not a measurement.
{"series": "Ions by the loss of H from MH3(CO), in the gas", "what_changes": "the central atom, M", "about": "These values are gathered from the members' own records, and the series may have further members that aren't given here. A pair of members is compared in the methods that have both. The methods disagree on it if two put it in opposite orders, each by more than any stated margin, and it's otherwise too close to tell if one is within that margin. Signs are counted likewise. A percentage is null where the mean size is within the margin. Agreement between methods doesn't show that they're right.", "quantities": [{"quantity": "the threshold at 0 K of dissociative attachment, with the electron on what is lost, in eV", "methods_and_checks": ["A threshold is the least energy that an electron has to bring for the parts at rest, with no barrier or resonance calculated, and a negative one means that the step gives out energy. Single points in PySCF, in a triple-zeta basis with diffuse functions (quadruple zeta for CCSD(T)), on ωB97X-D3(BJ) structures, with a shared spin–orbit shift and, unless the value is vertical, zero-point energy. A member may never have been made. Each ion has the lowest form that any start reached. Other isomers weren't searched for, and may lie lower. Thresholds of attachment aren't checked against measurements."], "members": [{"member": "e⁻ + BH3(CO) → BH2(CO) + H⁻", "ωB97M-V": 2.54, "PBE0-D3(BJ)": 2.58, "r²SCAN-D4": 2.48, "B2GP-PLYP-D3(BJ)": 2.71, "CCSD(T)": 2.61}, {"member": "e⁻ + AlH3(CO) → AlH2(CO) + H⁻", "ωB97M-V": 2.47, "PBE0-D3(BJ)": 2.34, "r²SCAN-D4": 2.21, "B2GP-PLYP-D3(BJ)": 2.64, "CCSD(T)": 2.58}, {"member": "e⁻ + GaH3(CO) → GaH2(CO) + H⁻", "ωB97M-V": 2.5, "PBE0-D3(BJ)": 2.35, "r²SCAN-D4": 2.22, "B2GP-PLYP-D3(BJ)": 2.65, "CCSD(T)": 2.58}, {"member": "e⁻ + InH3(CO) → InH2(CO) + H⁻", "ωB97M-V": 2.34, "PBE0-D3(BJ)": 2.34, "r²SCAN-D4": 2.26, "B2GP-PLYP-D3(BJ)": 2.49, "CCSD(T)": 2.37}], "agreement": {"margin": 0.05, "all methods": {"on_each_member's_sign": {"agree": 4, "disagree": 0}, "on_each_pair's_order": {"agree": 1, "disagree": 0, "too_close_to_tell": 5}}, "PBE0-D3(BJ) against ωB97M-V": {"on_each_member's_sign": {"agree": 4, "disagree": 0}, "on_each_pair's_order": {"agree": 2, "disagree": 0, "too_close_to_tell": 4}, "mean_difference": -0.06, "mean_absolute_difference_as_percent_of_the_mean_size": 3.2, "mean_absolute_difference_in_changes_between_members_as_percent_of_their_mean_size": 111.1}, "r²SCAN-D4 against ωB97M-V": {"on_each_member's_sign": {"agree": 4, "disagree": 0}, "on_each_pair's_order": {"agree": 2, "disagree": 0, "too_close_to_tell": 4}, "mean_difference": -0.17, "mean_absolute_difference_as_percent_of_the_mean_size": 6.9, "mean_absolute_difference_in_changes_between_members_as_percent_of_their_mean_size": 133.3}, "B2GP-PLYP-D3(BJ) against ωB97M-V": {"on_each_member's_sign": {"agree": 4, "disagree": 0}, "on_each_pair's_order": {"agree": 4, "disagree": 0, "too_close_to_tell": 2}, "mean_difference": 0.16, "mean_absolute_difference_as_percent_of_the_mean_size": 6.5, "mean_absolute_difference_in_changes_between_members_as_percent_of_their_mean_size": 12.7}, "CCSD(T) against ωB97M-V": {"on_each_member's_sign": {"agree": 4, "disagree": 0}, "on_each_pair's_order": {"agree": 3, "disagree": 0, "too_close_to_tell": 3}, "mean_difference": 0.0725, "mean_absolute_difference_as_percent_of_the_mean_size": 2.9, "mean_absolute_difference_in_changes_between_members_as_percent_of_their_mean_size": 39.7}}}, {"quantity": "the threshold at 0 K of dissociative ionisation, in eV", "methods_and_checks": ["A threshold is the least energy that an electron has to bring for the parts at rest, with no barrier or resonance calculated, and a negative one means that the step gives out energy. Single points in PySCF, in a triple-zeta basis with diffuse functions (quadruple zeta for CCSD(T)), on ωB97X-D3(BJ) structures, with a shared spin–orbit shift and, unless the value is vertical, zero-point energy. A member may never have been made. Each ion has the lowest form that any start reached. Other isomers weren't searched for, and may lie lower. The check that follows covers only the members that are marked as within it. On 16 measured thresholds of dissociative ionisation (of halomethanes, three hydrides and three carbonyls), ωB97M-V is off by a mean of 0.25 eV (2.1%), which passes the limit of 3% that was set beforehand, as do its trends."], "members": [{"member": "e⁻ + BH3(CO) → BH2(CO)⁺ + H + 2 e⁻", "ωB97M-V": 11.89, "PBE0-D3(BJ)": 12.03, "r²SCAN-D4": 12.14, "B2GP-PLYP-D3(BJ)": 11.73, "CCSD(T)": 11.79}, {"member": "e⁻ + AlH3(CO) → AlH2(CO)⁺ + H + 2 e⁻", "ωB97M-V": 10.08, "PBE0-D3(BJ)": 10.07, "r²SCAN-D4": 10.18, "B2GP-PLYP-D3(BJ)": 9.98, "CCSD(T)": 10.1}, {"member": "e⁻ + GaH3(CO) → GaH2(CO)⁺ + H + 2 e⁻", "ωB97M-V": 9.94, "PBE0-D3(BJ)": 9.89, "r²SCAN-D4": 10.04, "B2GP-PLYP-D3(BJ)": 9.84, "CCSD(T)": 9.98}, {"member": "e⁻ + InH3(CO) → InH2(CO)⁺ + H + 2 e⁻", "ωB97M-V": 9.41, "PBE0-D3(BJ)": 9.29, "r²SCAN-D4": 9.39, "B2GP-PLYP-D3(BJ)": 9.27, "CCSD(T)": 9.4}], "agreement": {"margin": 0.05, "all methods": {"on_each_member's_sign": {"agree": 4, "disagree": 0}, "on_each_pair's_order": {"agree": 6, "disagree": 0}}, "PBE0-D3(BJ) against ωB97M-V": {"on_each_member's_sign": {"agree": 4, "disagree": 0}, "on_each_pair's_order": {"agree": 6, "disagree": 0}, "mean_difference": -0.01, "mean_absolute_difference_as_percent_of_the_mean_size": 0.8, "mean_absolute_difference_in_changes_between_members_as_percent_of_their_mean_size": 10.8}, "r²SCAN-D4 against ωB97M-V": {"on_each_member's_sign": {"agree": 4, "disagree": 0}, "on_each_pair's_order": {"agree": 6, "disagree": 0}, "mean_difference": 0.107, "mean_absolute_difference_as_percent_of_the_mean_size": 1.1, "mean_absolute_difference_in_changes_between_members_as_percent_of_their_mean_size": 10.7}, "B2GP-PLYP-D3(BJ) against ωB97M-V": {"on_each_member's_sign": {"agree": 4, "disagree": 0}, "on_each_pair's_order": {"agree": 6, "disagree": 0}, "mean_difference": -0.125, "mean_absolute_difference_as_percent_of_the_mean_size": 1.2, "mean_absolute_difference_in_changes_between_members_as_percent_of_their_mean_size": 2.9}, "CCSD(T) against ωB97M-V": {"on_each_member's_sign": {"agree": 4, "disagree": 0}, "on_each_pair's_order": {"agree": 6, "disagree": 0}, "mean_difference": -0.0125, "mean_absolute_difference_as_percent_of_the_mean_size": 0.4, "mean_absolute_difference_in_changes_between_members_as_percent_of_their_mean_size": 5.9}}}, {"quantity": "the threshold at 0 K of dissociative attachment, with the electron on what remains, in eV", "methods_and_checks": ["A threshold is the least energy that an electron has to bring for the parts at rest, with no barrier or resonance calculated, and a negative one means that the step gives out energy. Single points in PySCF, in a triple-zeta basis with diffuse functions (quadruple zeta for CCSD(T)), on ωB97X-D3(BJ) structures, with a shared spin–orbit shift and, unless the value is vertical, zero-point energy. A member may never have been made. Each ion has the lowest form that any start reached. Other isomers weren't searched for, and may lie lower. Thresholds of attachment aren't checked against measurements."], "members": [{"member": "e⁻ + BH3(CO) → BH2(CO)⁻ + H", "ωB97M-V": 2.18, "PBE0-D3(BJ)": 2.08, "r²SCAN-D4": 2.12, "B2GP-PLYP-D3(BJ)": 2.15, "CCSD(T)": 2.15}, {"member": "e⁻ + AlH3(CO) → AlH2(CO)⁻ + H", "note": "In the reference determinant of CCSD(T), AlH2(CO)⁻ is a mixture of spins (⟨S²⟩ is 0.33, against 0.00 for a pure singlet), which makes CCSD(T) less sure.", "ωB97M-V": 2.31, "PBE0-D3(BJ)": 1.91, "r²SCAN-D4": 1.84, "B2GP-PLYP-D3(BJ)": 2.2, "CCSD(T)": 2.23}, {"member": "e⁻ + GaH3(CO) → GaH2(CO)⁻ + H", "ωB97M-V": 2.12, "PBE0-D3(BJ)": 1.79, "r²SCAN-D4": 1.69, "B2GP-PLYP-D3(BJ)": 2.03, "CCSD(T)": 2.05}, {"member": "e⁻ + InH3(CO) → InH2(CO)⁻ + H", "ωB97M-V": 1.72, "PBE0-D3(BJ)": 1.48, "r²SCAN-D4": 1.41, "B2GP-PLYP-D3(BJ)": 1.62, "CCSD(T)": 1.66}], "agreement": {"margin": 0.05, "all methods": {"on_each_member's_sign": {"agree": 4, "disagree": 0}, "on_each_pair's_order": {"agree": 5, "disagree": 1}}, "PBE0-D3(BJ) against ωB97M-V": {"on_each_member's_sign": {"agree": 4, "disagree": 0}, "on_each_pair's_order": {"agree": 5, "disagree": 1}, "mean_difference": -0.268, "mean_absolute_difference_as_percent_of_the_mean_size": 12.8, "mean_absolute_difference_in_changes_between_members_as_percent_of_their_mean_size": 54.1}, "r²SCAN-D4 against ωB97M-V": {"on_each_member's_sign": {"agree": 4, "disagree": 0}, "on_each_pair's_order": {"agree": 5, "disagree": 1}, "mean_difference": -0.318, "mean_absolute_difference_as_percent_of_the_mean_size": 15.2, "mean_absolute_difference_in_changes_between_members_as_percent_of_their_mean_size": 73.8}, "B2GP-PLYP-D3(BJ) against ωB97M-V": {"on_each_member's_sign": {"agree": 4, "disagree": 0}, "on_each_pair's_order": {"agree": 5, "disagree": 0, "too_close_to_tell": 1}, "mean_difference": -0.0825, "mean_absolute_difference_as_percent_of_the_mean_size": 4.0, "mean_absolute_difference_in_changes_between_members_as_percent_of_their_mean_size": 13.7}, "CCSD(T) against ωB97M-V": {"on_each_member's_sign": {"agree": 4, "disagree": 0}, "on_each_pair's_order": {"agree": 6, "disagree": 0}, "mean_difference": -0.06, "mean_absolute_difference_as_percent_of_the_mean_size": 2.9, "mean_absolute_difference_in_changes_between_members_as_percent_of_their_mean_size": 8.7}}}]}